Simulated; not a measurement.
{"formula": "InAs", "space_group": "F-43m", "property": "point defect", "of": {"defect": "Y on In's site"}, "method": {"name": "HSE06 supercell at one k-point, with the atoms relaxed from where r²SCAN+rVV10 left them after a search in PBEsol, and corrected for its size, with r²SCAN+rVV10's changes of energy in a larger supercell of 128 atoms", "program": "VASP 6.6.1, with our DFT code for the band gap and the permittivities, and pydefect 0.10.1 for the correction", "known_error": "This sort of defect wasn't checked systematically, but donors' levels deeper than 0.1 eV were 0.3 eV from measured ones on average, and anion vacancies' 0.5 eV; those tests had no larger supercell and no relaxation in the hybrid. This method failed a later check on impurities in Ge, which was that check's only host with a gap under 1 eV. It missed 9 of 19 measured levels, and we allowed at most a fifth. With each missed one put at a band edge, it was off by 31% of the gap on average, and a guess of mid-gap by 24%. That leaves out 11 more, which it hadn't settled or hadn't been run for."}, "notes": ["Charges from +2 to −2 were calculated, in a supercell of 54 atoms whose images lie 12.9 Å apart. There, at one mean-value k-point, away from Γ, VASP relaxed 16 defect structures with PBEsol, and then, with r²SCAN+rVV10, the best at each charge that the defect held. A relaxation stops, often at its first step in the second functional, once it is predicted to gain under 4 meV more in the first or 8 meV in the second, and that gain is counted. One that runs out of steps may have up to 50 meV left. The size correction (after Kumagai and Oba) uses a static permittivity of 14.9, from our DFT code's perturbation theory with r²SCAN. That functional gives this crystal a direct gap of only 0.15 eV, so the permittivity is a rough one, from a coarse k-mesh that avoids the points of high symmetry.", "An electron that might trap itself beside it wasn't sought. Only the nearest neighbours are listed, so longer bonds may be left out."], "caution": "Some of these results are doubtful; see the notes after them.", "structure": {"cell": {"a": 6.082}, "sites": [["In", "4a", 0, 0, 0], ["As", "4c", 0.25, 0.25, 0.25]], "relaxed_in": "r²SCAN+rVV10", "starting_structure": "a measured one from the Crystallography Open Database"}, "values": {"host_band_gap_eV": 0.43, "stable_charges": [0], "transition_levels": []}, "ground_state": {"method": "r²SCAN+rVV10", "program": "our DFT code", "energy_above_hull_meV_per_atom": 0, "magnetic_order": "none"}, "notes_on_the_results": {"notes": ["VASP then relaxed the perfect cell and two of the defect's structures in HSE06, on the same lattice but without dispersion forces. The perfect cell's atoms hardly moved. The valence-band top is the perfect cell's highest level, moved by r²SCAN's step from its k-point to the true top, and the gap of 0.4 eV is HSE06's by our DFT code.", "With r²SCAN+rVV10, VASP also relaxed the states that are stable or nearly so in a larger supercell, of 128 atoms whose images lie 17.2 Å apart, and corrected them likewise. That changed their energies by 0.00 eV at 0. HSE06 wasn't run in that cell, and its energies at those charges are given the same changes.", "The defect is neutral at every Fermi level, with no level found in the gap. No positive state was found to be stable in the gap. No negative state was found to be stable in the gap.", "Counting from the valence-band top, the study from r²SCAN+rVV10's energies, in the same gap, has no level in the gap.", "At a charge of 0, it has 4 As at 2.73 Å, where In had 4 As at 2.63 Å.", "The defect's own relaxation in HSE06 gained 0.06 eV at +2 and 0.00 eV at 0.", "The functionals r²SCAN+rVV10, HSE06 and DD-RSH-CAM agree that this defect stays neutral, with no donor or acceptor level. These results aren't independent: each hybrid starts from r²SCAN+rVV10's structures and spins and tries no other charge, and r²SCAN+rVV10 takes HSE06's band edges.", "Across a series of dopants on In's site in this crystal, r²SCAN+rVV10 and HSE06 only partly agree on the trend of the levels that both give as values. Among 14 dopants, 27 pairs of those levels have the same charges and lie at least 5% of the gap apart in some functional, and both put 20 of these pairs in the same order. That leaves out any level that one of them doesn't settle, on which they may agree less. On whether a dopant can turn positive, negative, both or neither anywhere in the gap, they agree for 20 of the 21 whose stable charges both give. DD-RSH-CAM has too few of those levels to be compared.", "The remaining notes are on the crystal's structure and ground state.", "In r²SCAN+rVV10, a gap as narrow as this crystal's is often half the real one, or less."]}, "run_times": {"this_property": ["Our DFT code, r²SCAN single point, 2 runs (2 atoms): 2 s (6×6×6 k-mesh) and 6 s (9×9×9 k-mesh) on 4 vCPUs (AMD EPYC 9R45).", "Our DFT code, r²SCAN single point with band energies, 4 runs (2 atoms, 7×7×7 k-mesh): from 3 s (bands at 2 k-points) to 5 s (bands at 4 k-points) on 4 vCPUs, summing to 16 s.", "Our DFT code, HSE06 single point with band energies, 2 runs (2 atoms, 7×7×7 k-mesh): 5 s (bands at 1 k-point) and 17 s (bands at 2 k-points) on 16 vCPUs (AMD EPYC).", "Our DFT code, r²SCAN DFPT permittivity and Born charges with their ground state (2 atoms, 5×5×5 k-mesh): 16 s on 4 vCPUs (Intel Xeon Platinum 8488C).", "Our DFT code, r²SCAN DFPT Γ-point phonons with their ground state (2 atoms, 5×5×5 k-mesh): 31 s on 4 vCPUs (Intel Xeon Platinum 8259CL).", "pydefect, finite-size charge corrections, 14 runs: 1 to 3 s each on 4 vCPUs (AMD EPYC), summing to 29 s.", "Its runs, timed or not, include those on the perfect crystal, and the semilocal search for the defect's structures."]}}